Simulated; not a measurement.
{"formula": "Na2LiAlF6", "space_group": "P2_1/c", "property": "large polarons", "method": {"name": "r²SCAN, by Fröhlich's model and Feynman's solution of it, from the band masses, the Born charges and the vibrations at Γ", "program": "dft", "known_error": "In our tests on six simple semiconductors and halides, the electrons' coupling lay within 20% of the value that follows from measurements in five (listed by Devreese, arXiv:cond-mat/0004497) and was half of it in CuCl (whose measured phonon we took from memory), and holes, edges of d or f bands and compounds of Pb, Bi or Po weren't tested."}, "notes": ["Masses are in electron masses, at the polar phonons' energy from each band edge, and α is the Fröhlich coupling. The model leaves out short-range forces, which can trap a carrier whatever its α.", "Here k is in the reciprocal vectors of the cell that is given.", "The remaining notes are on the crystal's structure and ground state.", "The gap of a halide in r²SCAN is typically 25 to 35% too narrow, by our tests."], "caution": "The crystal's structure or ground state is in some doubt; see the notes after the results.", "values": {"electron_frohlich_coupling": 4.59, "electron_polaron_binding_meV": 287, "electron_polaron_mass_m_e": 1.9, "hole_frohlich_coupling": null, "hole_polaron_binding_meV": null, "hole_polaron_mass_m_e": null, "mean_longitudinal_polar_phonon_meV": 58}, "structure": {"cell": {"a": 5.222, "b": 5.338, "c": 9.063, "beta": 125.05}, "sites": [["Na", "4e", 0.239, 0.0468, 0.7497], ["Li", "2a", 0, 0, 0], ["Al", "2d", 0.5, 0, 0.5], ["F", "4e", 0.1816, 0.1935, 0.4605], ["F", "4e", 0.2674, 0.7225, 0.457], ["F", "4e", 0.3432, 0.0217, 0.2636]], "relaxed_in": "r²SCAN", "starting_structure": "a measured one from the Crystallography Open Database"}, "ground_state": {"method": "r²SCAN", "program": "dft", "energy_above_hull_meV_per_atom": 0, "magnetic_order": "none"}, "notes_on_the_results": {"notes": ["ε∞ is 1.90 and ε₀ is 6.89, and 1/ε∞ − 1/ε₀, as a mean over directions, is 0.381. The longitudinal polar modes that screen most lie between 28 and 86 meV. One mean stands for them only roughly.", "Electrons, at Γ: the conductivity mass is 0.59, and α uses ⟨√m⟩² = 0.59. Summed over the polar modes, α is 4.59, and with a mean phonon of 58 meV the length √(ħ/2mω) is 10.5 Å. The polaron is bound by 287 meV, and its mass is 1.9.", "Holes, at a point near k = (0.08, 0, 0.14): the conductivity mass is 12, and α uses ⟨√m⟩² = 15, over 2 bands. Summed over the polar modes, α is 22.76, and with a mean phonon of 58 meV the length √(ħ/2mω) is 2.1 Å. The polaron is bound by 3370 meV, and its mass is 110000. With the band's anisotropy, the coupling is taken to add to the polaron's mass as α = 26.57 would in a round band. The bands' mixing, which is left out, would make the polaron heavier. By direction and band, the masses run from about 6.1 to 270 or more, so one mass stands for them only roughly. The polaron's binding and mass are unsure, since so strongly coupled a carrier may well trap itself and hop, which a large polaron's model doesn't describe. None of these numbers for the holes counts as a value, since in r²SCAN another valley at the zone-boundary point k = (0.5, 0.5, −0.5), or a flat stretch of the band, lies within 0.05 eV of their edge, and the model leaves that out.", "The remaining notes are on the crystal's structure and ground state.", "Learned potentials relaxed some other structures of this formula and put them higher, and DFT didn't calculate them, so one may still be lower."]}, "run_times": {"this_property": ["r²SCAN DFPT Γ-point phonons, permittivity and Born charges with their ground state (20 atoms, 48 k-points, further k-points of its own for the field's response): 36 s on 16 vCPUs (Intel Xeon).", "r²SCAN single point with band energies, 2 runs (20 atoms, 48 k-points): 10 s (bands at 105 k-points) and 11 s (bands at 197 k-points) on 16 vCPUs (AMD EPYC).", "r²SCAN single point with band energies, 3 runs (20 atoms, 48 k-points): from 8 s (bands at 1 k-point) to 10 s (bands at 20 k-points) on 4 vCPUs (AMD EPYC), summing to 27 s.", "Together these used 17 vCPU-minutes."]}}